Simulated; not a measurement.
{"property": "binding energies and charge levels of a defect pair", "host": "rhombohedral LaAlO₃", "formula": "LaAlO3", "space_group": "R-3c", "defect": "Ca on a site of La next to Mg on a site of Al", "symbol": "Ca_La–Mg_Al", "method": "The defects' values and the gaps are calculated by DFT, and not measured. The main ones are the hybrid HSE06's, with PBE0's and r²SCAN's beside them where those were obtained. The program is the DFT code, a plane-wave PAW code, at 420 eV, with one mean-value k-point in each supercell. In every functional the cell is held at r²SCAN's lattice, and the host's sites and the distances between them are r²SCAN's. At each charge r²SCAN relaxed many starts in the small cell (sites, bonds made or broken, spins and random moves), and the best of those in the main cell. HSE06 then relaxed the best few at the charges that might be stable, with further starts where a carrier might settle on one atom. PBE0, whose gap is wider, relaxed HSE06's lowest states again. Charged cells have Kumagai and Oba's correction (Phys. Rev. B 89, 195205), by our own code, with the static permittivity. Band edges are the perfect crystal's in the same functional, a hybrid's from a coarse mesh plus r²SCAN's change to a fine one, and they aren't shifted to the measured gap. A hybrid's band edges have the atoms where its own relaxed perfect supercell has them. As a check of the size, r²SCAN's lowest structures were relaxed again in the large cell. There is no spin–orbit coupling, dispersion term or vibrational energy. Each run's spin is collinear and fixed. Open shells with no net spin were tried only on dangling bonds in a covalent crystal, or where some moments had turned over by themselves. Holes on separate anions were mostly tried only with parallel spins, so their net spin is undecided.", "known_error": "Against 60 measured levels of pairs, most of them in Si and none a deep one in an oxide, this method's HSE06 missed by 0.09 eV on average and by at most 0.42, so close levels or spins may be in the wrong order, and 14 of the 60 came out metastable or at or beyond a band's edge. Against 18 measured binding energies HSE06 missed by 0.21 eV on average and by at most 0.74, nearly always binding too strongly. Other functionals' values weren't checked against measurements. Levels in wide-gap oxides and nitrides are probably less sure, since they move with the share of exact exchange. The large cell moved about 95% of r²SCAN's levels and bindings by 0.09 eV or less, though it tends to move a layered host's further. Searching 61 defects again, with three times the random moves, found a lower state in HSE06 for 5 of them, by 0.2 to 0.5 eV, and at 7 of 183 stable charges.", "definitions": "The two parts are nearest neighbours of their kinds of site, and an interstitial lies beside its partner or on an atom beside it. A binding energy is the separate parts' energy less the pair's, so it's positive where they attract. At a fixed charge the parts share it in the cheapest way that their counted states allow, which may leave a hole (h⁺) or an electron (e⁻) to the crystal. At a given Fermi level each has its own stable charge, and electrons come and go at that level. A neutral defect is the lowest of its neutral state and its charged ones with their carriers given to the crystal, at the band's edge or self-trapped. Each charge has the lowest sites, shape and spin that were found for it, so a level may join states on unlike sites. Levels are thermodynamic. Stable charges, structures and unlabelled values are HSE06's. A level at or just beyond an edge is of a localised state, and may lie inside the real gap, above all where HSE06's is too narrow. Another functional's values are for the same charges, from its own valence band, and may lie outside its own gap. They're left out where no such state was obtained in it, or its lowest isn't counted. A state isn't counted if a carrier has over 30% of its weight spread on the far half of the atoms, so shallow, hydrogen-like levels are missing, and such a donor or acceptor shows as charged across the gap. Nor is one in which the host breaks down at an extreme charge, by joining its anions with more holes than the parts bring or by further atoms leaving their sites, though most that have a milder charge's shape do count, as do most pairs with v_O at +2. Such states weren't searched in full. A state's energy is its cell's less the perfect cell's, with its electrons exchanged at the valence band's top and no reservoir for its atoms. Its nearest atoms are in Å from its middle. An atom's moment is the spin in its share of the cell, which can be a neighbour's dangling bond's. A small v is a vacancy.", "notes_with_values_in_HSE06_unless_they_name_another_method": ["Some of these results are doubtful; see the notes after them."], "band_gap_eV": {"HSE06": 5.46, "PBE0": 6.2, "r2SCAN": 4.4}, "binding_energies": {"at_fixed_charge": [{"reaction": "Ca_La(+1) + Mg_Al(+1) → Ca_La–Mg_Al(+2)", "binding_eV": {"HSE06": 0.8, "PBE0": 0.83}}, {"reaction": "Ca_La(0) + Mg_Al(+1) → Ca_La–Mg_Al(+1)", "binding_eV": {"HSE06": 0.76, "PBE0": 0.79}}, {"reaction": "Ca_La(0) + Mg_Al(0) → Ca_La–Mg_Al(0)", "binding_eV": {"HSE06": 0.66, "PBE0": 0.68}}, {"reaction": "Ca_La(-1) + Mg_Al(-1) → Ca_La–Mg_Al(-2)", "binding_eV": {"HSE06": -0.15, "PBE0": -0.15, "r2SCAN": -0.16, "r2SCAN_in_the_large_cell": -0.17}}], "by_fermi_level_in_HSE06": [{"fermi_level": "the valence band's top", "reaction": "Ca_La(+1) + Mg_Al(+2) + e⁻ → Ca_La–Mg_Al(+2)", "binding_eV": {"HSE06": 0.67}}, {"fermi_level": "mid-gap", "reaction": "Ca_La(-1) + Mg_Al(-1) → Ca_La–Mg_Al(-2)", "binding_eV": {"HSE06": -0.15}}, {"fermi_level": "the conduction band's bottom", "reaction": "Ca_La(-1) + Mg_Al(-1) → Ca_La–Mg_Al(-2)", "binding_eV": {"HSE06": -0.15}}], "between_neutral_defects_in_HSE06": {"binding_eV": {"HSE06": 0.66}, "with_their_carriers_in_the_crystal": []}}, "stable_charges_in_HSE06": [2, 1, 0, -2], "charge_transition_levels": [{"transition": "(+2/+1)", "above_valence_band_eV": {"HSE06": 0.16, "PBE0": 0.54}, "below_conduction_band_in_HSE06_eV": 5.3}, {"transition": "(+1/0)", "above_valence_band_eV": {"HSE06": 0.32, "PBE0": 0.69}, "below_conduction_band_in_HSE06_eV": 5.14}, {"transition": "(0/-2)", "above_valence_band_eV": {"HSE06": 0.68, "PBE0": 1.06, "r2SCAN": -0.15, "r2SCAN_in_the_large_cell": -0.14}, "below_conduction_band_in_HSE06_eV": 4.78}], "levels_of_metastable_charges_between": [{"transition": "(0/-1)", "above_valence_band_eV": {"HSE06": 0.81}, "below_conduction_band_in_HSE06_eV": 4.65}, {"transition": "(-1/-2)", "above_valence_band_eV": {"HSE06": 0.56}, "below_conduction_band_in_HSE06_eV": 4.91}], "parts_alone": {"Ca_La": {"stable_charges_in_HSE06": [1, 0, -1], "charge_transition_levels": [{"transition": "(+1/0)", "above_valence_band_eV": {"HSE06": 0.13, "PBE0": 0.49}, "below_conduction_band_in_HSE06_eV": 5.33}, {"transition": "(0/-1)", "above_valence_band_eV": {"HSE06": 0.27, "PBE0": 0.63}, "below_conduction_band_in_HSE06_eV": 5.2}]}, "Mg_Al": {"stable_charges_in_HSE06": [2, 1, 0, -1], "charge_transition_levels": [{"transition": "(+2/+1)", "above_valence_band_eV": {"HSE06": 0.13, "PBE0": 0.5}, "below_conduction_band_in_HSE06_eV": 5.34}, {"transition": "(+1/0)", "above_valence_band_eV": {"HSE06": 0.21, "PBE0": 0.58}, "below_conduction_band_in_HSE06_eV": 5.25}, {"transition": "(0/-1)", "above_valence_band_eV": {"HSE06": 0.3, "PBE0": 0.67}, "below_conduction_band_in_HSE06_eV": 5.17}]}}, "states": [{"method": "HSE06", "charge": 2, "stable_for_fermi_levels_eV": [0.0, 0.16], "net_spin_μB": 2, "structure": "One Mg lies on a 6-fold site of Al, with 6 O at 1.96 to 2.12 Å. One Ca lies 0.32 Å from a 12-fold site of La, with 9 O at 2.31 to 2.63 Å. Those two atoms are 3.48 Å apart. Of the host's other atoms, these have drawn together: O–O from 2.68 to 1.49 Å. Of the host's other atoms, these have drawn apart: Al–O from 1.90 to 2.64 Å. Its largest moments, in μB, are 0.50 on O, 0.45 on O and 0.40 on O.", "energy_eV": {"HSE06": 3058.314}, "of_which_Kumagai_Oba_correction_eV": 0.001, "nearest_atoms": ["Mg 0.12 0.07 -1.74", "Ca -0.12 -0.07 1.74", "O -1.22 0.95 -2.87", "O 1.64 0.54 -2.90", "O -0.06 -1.70 -2.63", "O 0.44 1.84 -0.74", "O -1.40 -0.49 -0.42", "O 1.44 -0.73 -0.28", "O 2.05 -0.15 0.94", "O -1.34 0.60 3.73", "O -1.14 2.13 1.52", "O -1.16 -2.29 1.51", "O 0.27 -1.59 3.69", "O -2.68 -0.04 1.48", "O 1.39 0.86 3.64", "Al -2.55 1.55 2.61", "Al 0.11 -0.04 4.78", "O 1.59 -2.64 1.50", "O 1.55 2.57 1.62", "Al 0.11 -3.14 2.61", "Al -2.60 -1.64 0.45", "La 0.08 3.10 -2.91", "La 0.10 -0.01 -5.02", "La 2.89 1.55 -0.74", "La -2.64 1.62 -0.71", "La -2.59 -1.57 -2.87"], "next_state_found": {"method": "HSE06", "higher_by_eV": {"HSE06": 0.1}, "net_spin_μB": 2, "structure": "One Mg lies on a 6-fold site of Al, with 6 O at 1.97 to 2.12 Å. One Ca lies 0.31 Å from a 12-fold site of La, with 9 O at 2.32 to 2.69 Å. Those two atoms are 3.46 Å apart. Of the host's other atoms, these have drawn together: O–O from 2.68 to 1.48 Å. Of the host's other atoms, these have drawn apart: Al–O from 1.90 to 2.63 Å. Its largest moments, in μB, are 0.49 on O and 0.41 on O."}}, {"method": "HSE06", "charge": 1, "stable_for_fermi_levels_eV": [0.16, 0.32], "net_spin_μB": 1, "structure": "One Mg lies on a 6-fold site of Al, with 6 O at 1.97 to 2.15 Å. One Ca lies 0.31 Å from a 12-fold site of La, with 9 O at 2.33 to 2.68 Å. Those two atoms are 3.44 Å apart. Of the host's other atoms, these have drawn together: O–O from 2.68 to 1.48 Å. Of the host's other atoms, these have drawn apart: Al–O from 1.90 to 2.58 Å. Its largest moments, in μB, are 0.47 on O.", "energy_eV": {"HSE06": 3058.479}, "of_which_Kumagai_Oba_correction_eV": -0.06, "nearest_atoms": ["Mg 0.13 0.05 -1.71", "Ca -0.13 -0.05 1.71", "O -1.14 0.95 -2.92", "O -1.37 -0.54 -0.56", "O 1.69 0.56 -2.84", "O 0.06 -1.70 -2.65", "O 0.44 1.85 -0.71", "O 1.46 -0.67 -0.19", "O 2.10 -0.13 1.04", "O -1.11 2.12 1.54", "O -1.11 -2.25 1.51", "O -1.32 0.64 3.79", "O 0.29 -1.55 3.70", "O -2.75 -0.06 1.66", "O 1.41 0.92 3.69", "Al -2.55 1.53 2.65", "Al -2.54 -1.54 0.49", "Al 0.14 -0.02 4.81", "O 1.63 -2.64 1.54", "O 1.59 2.58 1.63", "Al 0.13 -3.11 2.64", "La -2.50 -1.54 -2.79", "La 0.10 3.11 -2.89", "La -2.57 1.55 -0.63", "La 0.12 0.00 -4.99", "La 2.90 1.57 -0.69"], "next_state_found": {"method": "HSE06", "higher_by_eV": {"HSE06": 0.12}, "net_spin_μB": 1, "structure": "One Mg lies on a 6-fold site of Al, with 6 O at 1.96 to 2.11 Å. One Ca lies 0.31 Å from a 12-fold site of La, with 10 O at 2.30 to 2.97 Å. Those two atoms are 3.37 Å apart. Of the host's other atoms, these have drawn together: O–O from 2.68 to 1.48 Å. Of the host's other atoms, these have drawn apart: Al–O from 1.90 to 2.68 Å. Its largest moments, in μB, are 0.41 on O."}}, {"method": "HSE06", "charge": 0, "stable_for_fermi_levels_eV": [0.32, 0.68], "net_spin_μB": 0, "structure": "One Mg lies on a 6-fold site of Al, with 6 O at 1.97 to 2.14 Å. One Ca lies 0.30 Å from a 12-fold site of La, with 10 O at 2.31 to 2.97 Å. Those two atoms are 3.36 Å apart. Of the host's other atoms, these have drawn together: O–O from 2.68 to 1.49 Å. Of the host's other atoms, these have drawn apart: Al–O from 1.90 to 2.64 Å.", "energy_eV": {"HSE06": 3058.797}, "of_which_Kumagai_Oba_correction_eV": 0, "nearest_atoms": ["Mg 0.13 0.03 -1.67", "Ca -0.13 -0.03 1.67", "O 0.34 1.72 -0.69", "O -1.13 0.89 -2.93", "O -1.38 -0.62 -0.57", "O 0.10 -1.74 -2.62", "O 1.70 0.53 -2.83", "O 1.48 -0.75 -0.20", "O 2.08 -0.17 1.03", "O -1.11 2.13 1.56", "O -1.09 -2.28 1.52", "O -1.30 0.65 3.81", "O 0.31 -1.55 3.69", "O -2.72 -0.08 1.67", "O 1.43 0.92 3.70", "Al -2.53 1.53 2.66", "Al -2.54 -1.57 0.50", "O 1.63 2.52 1.60", "Al 0.16 -0.03 4.82", "O 1.66 -2.67 1.54", "La -2.49 1.53 -0.61", "La 0.14 3.06 -2.78", "La -2.48 -1.56 -2.76", "La 2.81 1.58 -0.66", "Al 0.15 -3.13 2.66", "La 0.14 -0.01 -4.97"], "next_state_found": {"method": "HSE06", "higher_by_eV": {"HSE06": 0.04}, "net_spin_μB": 0, "structure": "One O lies between the sites, with 1 O at 1.47 Å, 1 Mg at 1.97 Å, 1 Ca at 2.23 Å and 1 La at 2.43 Å. One Ca lies 0.38 Å from a 12-fold site of La, with 9 O at 2.23 to 2.86 Å. One Mg lies on a 6-fold site of Al, with 6 O at 1.91 to 2.04 Å. A 6-fold site of O is empty, 1.46 Å from the O, 3.01 Å from the Ca and 2.01 Å from the Mg."}}, {"method": "HSE06", "charge": -1, "stable_for_fermi_levels_eV": null, "net_spin_μB": 1, "structure": "One Mg lies on a 6-fold site of Al, with 6 O at 1.97 to 2.07 Å. One Ca lies on a 12-fold site of La, with 12 O at 2.41 to 3.05 Å. Those two atoms are 3.31 Å apart. Its largest moments, in μB, are 0.48 on O and 0.41 on O.", "energy_eV": {"HSE06": 3059.61}, "of_which_Kumagai_Oba_correction_eV": 0.177}, {"method": "HSE06", "charge": -2, "stable_for_fermi_levels_eV": [0.68, 5.46], "net_spin_μB": 0, "structure": "One Mg lies on a 6-fold site of Al, with 6 O at 1.99 to 2.01 Å. One Ca lies on a 12-fold site of La, with 12 O at 2.49 to 2.93 Å. Those two atoms are 3.21 Å apart.", "energy_eV": {"HSE06": 3060.166}, "of_which_Kumagai_Oba_correction_eV": 0.47, "nearest_atoms": ["Mg 0.00 0.00 -1.60", "Ca 0.00 0.00 1.60", "O -1.54 -0.63 -0.52", "O 0.23 1.65 -0.51", "O 1.32 -1.02 -0.52", "O -1.30 1.01 -2.77", "O 1.52 0.62 -2.77", "O -0.23 -1.62 -2.78", "O 2.49 0.01 1.66", "O -1.24 -2.16 1.66", "O -1.25 2.16 1.66", "O -1.45 0.62 3.87", "O 1.27 0.94 3.87", "O 0.19 -1.57 3.88", "O 1.47 -2.53 1.69", "O -2.93 -0.01 1.68", "O 1.45 2.54 1.69", "La 2.64 1.52 -0.52", "La -2.64 1.52 -0.51", "La 0.00 -3.05 -0.52", "La 0.00 0.00 -4.86", "La 0.00 3.07 -2.69", "La -2.66 -1.54 -2.69", "La 2.66 -1.53 -2.69", "Al 2.68 -1.55 0.58", "Al -2.68 -1.55 0.58"]}], "search": {"charges_tried": [-4, -3, -2, -1, 0, 1, 2], "r2SCAN_relaxations_in_the_small_cell": 289, "r2SCAN_relaxations_in_the_main_cell": 22, "HSE06_relaxations": 34}, "host_crystal": {"lattice": "relaxed in r²SCAN", "primitive_cell_Å": ["-2.6840 1.5496 4.3700", "-2.6840 -1.5496 -4.3700", "0.0000 -3.0992 4.3700"], "atoms_Å": ["La -2.6840 -1.5496 -1.0925", "La -2.6840 -1.5496 5.4625", "Al 0.0000 0.0000 0.0000", "Al -2.6840 -1.5496 2.1850", "O -2.8458 0.0000 3.2775", "O -2.5221 -3.0992 1.0925", "O -3.9450 -2.4646 3.2775", "O -1.4229 -0.6346 1.0925", "O -1.2610 -2.1842 3.2775", "O -4.1069 -0.9150 1.0925"], "static_permittivity_in_r2SCAN_xx_yy_zz": [25.7, 25.7, 28.8], "supercells": {"small": {"atoms": 80, "nearest_image_Å": 10.7}, "main": {"atoms": 160, "nearest_image_Å": 13.1, "matrix": [[-1, 1, -1], [-1, 1, 3], [3, 1, -1]], "k_point": [0.23, -0.23, -0.25]}, "large": {"atoms": 330, "nearest_image_Å": 16.1}}}, "notes_on_the_results": {"notes_with_values_in_HSE06_unless_they_name_another_method": ["Ca_La–Mg_Al(+2) has more bonds between the host's anions than at -2, so its further holes may be held by the rearranged host as much as by the defect.", "Ca_La–Mg_Al(+1) has more bonds between the host's anions than at -2, so its further holes may be held by the rearranged host as much as by the defect.", "The search of Ca_La–Mg_Al went no further than +2, though its parts alone reach +3 in all, so near the valence band a level may be missing and the binding too weak."]}, "run_times": ["search of many r²SCAN relaxations, four at a time, in the small cell, 9 runs (80 atoms): 377 to 2,126 s each on 16 vCPUs (AMD EPYC).", "r²SCAN relaxation, in the main cell, 23 runs: 46 to 557 s each on 8 vCPUs (AMD EPYC, Intel Xeon).", "HSE06 band edges, in the primitive cell (10 atoms): 12 s on 32 vCPUs (AMD EPYC).", "r²SCAN band edges, in the primitive cell, 2 runs (10 atoms): 6 to 11 s each on 32 vCPUs (AMD EPYC).", "HSE06 relaxation, in the main cell, 35 runs: 6 to 32 s each on one H100.", "r²SCAN relaxation, in the large cell, 3 runs: 5 to 8 s each on one H100.", "PBE0 relaxation, in the main cell, 5 runs: 6 to 14 s each on one H100.", "PBE0 band edges, in the primitive cell (10 atoms): 12 s on 32 vCPUs (AMD EPYC).", "HSE06 band edges, in the primitive cell (10 atoms): 35 s on 16 vCPUs (Intel Xeon).", "PBE0 band edges, in the primitive cell (10 atoms): 26 s on 16 vCPUs (Intel Xeon)."]}